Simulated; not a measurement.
{"formula": "CeCu3Fe4O12", "space_group": "Im-3", "property": "electric field gradients and quadrupole couplings", "method": {"name": "r²SCAN+U (U = 1 eV on Ce and 2.5 eV on Fe)", "program": "dft", "known_error": "In our tests on 74 crystals, none a known magnet or with a U, 83 quadrupole couplings lay typically 10% from the measured ones, but small ones can be far off, and in four salts with nearly degenerate d orbitals Fe's Mössbauer splittings were mostly 1.6 to 3 times too large."}, "notes": ["The gradients are for atoms at rest. Vzz is the tensor's principal value of largest size. A coupling is the size of eQVzz/h, for the isotope's tabulated quadrupole moment Q (Stone, IAEA, INDC(NDS)-0833, 2021).", "Spin–orbit coupling is left out, which can move the gradients at and beside Ce. In our tests it moved some heavy elements' by next to nothing, and Bi's in Bi₂Se₃ by over half.", "The gradients are those of the magnetic state, whose order, uneven filling of the orbitals or slight distortion can give a site a gradient or an asymmetry that the structure's symmetry forbids. Where it makes a site's atoms differ, the largest is given. An NQR line leaves out the hyperfine field of that order, which would split it.", "The remaining notes are on the crystal's structure and ground state.", "r²SCAN binds monovalent Cu in oxides too weakly against divalent Cu and the metal, by about 0.1 eV for each Cu atom in our test against measurement. So it makes Cu₂O unstable against CuO and Cu, though the real one is stable.", "r²SCAN+U can choose the wrong magnetic order, or give one to a crystal that really has none."], "caution": "Some of these results are doubtful; see the notes after them.", "structure": {"cell": {"a": 7.4}, "sites": [["Ce", "2a", 0, 0, 0], ["Cu", "6b", 0, 0.5, 0.5], ["Fe", "8c", 0.25, 0.25, 0.25], ["O", "24g", 0, 0.1659, 0.3052]], "relaxed_in": "r²SCAN+U (U = 1 eV on Ce and 2.5 eV on Fe)", "starting_structure": "a calculated one from the Materials Project"}, "values": {"sites": {"Ce": {"Vzz_1e21_V_per_m2": 0.0}, "Cu": {"Vzz_1e21_V_per_m2": -11.2, "asymmetry": 0.32, "Vzz_axis": "along ⟨100⟩", "isotope": "63Cu", "quadrupole_coupling_size_MHz": 59.4, "highest_NQR_line_MHz": 30.2}, "Fe": {"Vzz_1e21_V_per_m2": -1.19, "asymmetry": 0.0}, "O": {"Vzz_1e21_V_per_m2": -6.03, "asymmetry": 0.95, "isotope": "17O", "quadrupole_coupling_size_MHz": 3.73, "highest_NQR_line_MHz": 0.996}}}, "ground_state": {"method": "r²SCAN+U", "program": "dft", "energy_above_hull_meV_per_atom": 44, "magnetic_order": "antiferromagnetic"}, "notes_on_the_results": {"notes": ["By Löwdin's projections, Cu's d orbitals hold 9.22 electrons, and dxy + dx²−y² − (dxz + dyz)/2 − dz² is −0.65, with z along the axis of Vzz. These counts move charge from anions to cations, so they compare only between sites with like neighbours, and to about 0.03 electron. A positive imbalance makes Vzz more positive, but uneven p orbitals, which aren't counted, often outweigh it.", "At Fe and O, a coarser mesh of k-points may change the gradient by up to a quarter, or by 0.04 × 10²¹ V/m² where it is small.", "Where the asymmetry is near 1, Vzz's sign and axis say little.", "The remaining notes are on the crystal's structure and ground state.", "Against the structure on which the magnetic orders were first compared, the lowest one's relaxation shifts atoms by up to 0.06 Å.", "The electrons with a U may settle in several states, and this is the lowest that a search found in this cell.", "The ground state's Fermi level lies about 0.1 eV above a gap of about 0.6 eV, with 2 electrons between them for every 40 atoms.", "The crystal comes out as a metal with its U, which suits insulators: a U favours moments, and an order of charges or orbitals that would open a gap can be missed."]}, "run_times": {"this_property": ["r²SCAN+U single point with electric field gradients, 2 runs (40 atoms, spin-polarised): 2.7 min (128 k-points) and 3.5 min (250 k-points) on 16 vCPUs (AMD EPYC).", "r²SCAN+U single point (40 atoms, 250 k-points, spin-polarised): 3.5 min on 16 vCPUs (AMD EPYC).", "Together these used 2.6 vCPU-hours."]}}